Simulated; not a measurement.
{"formula": "Mn5B6", "space_group": "Cmmm", "property": "Bader charges", "method": {"name": "r²SCAN, with Bader's analysis of the density", "program": "our DFT code", "known_error": "In our tests on over 100 crystals, our DFT code's and VASP's mean charges of an element differed by 0.01 e in the median, and by about 0.3 e at most, in perchlorates, where our DFT code's match a calculation with all the electrons."}, "notes": ["Sites are numbered by element in the order of the structure's list, and are given only where an element's atoms differ by 0.05 e or more.", "A Bader charge is not an oxidation state: in a salt it's usually smaller, and in an alloy it also counts how the atoms share the space.", "Our own script averages the atoms' charges, and gives any maximum of the density on a bond between two like atoms of a non-metal or metalloid to those atoms.", "Electrons between the atoms, as in an electride, count as an atom's unless the density has a maximum there.", "The remaining notes are on the crystal's structure and ground state.", "r²SCAN can give a metal moments that are too large, or that the real one lacks, and can choose the wrong order."], "values": {"mean_charges_e": {"Mn": 0.76, "B": -0.64}, "charges_of_unlike_sites_e": {"Mn1": 0.98, "Mn2": 0.71, "Mn3": 0.71, "B1": -0.71, "B2": -0.62, "B3": -0.58}, "mean_basin_volumes_Å3": {"Mn": 8.8, "B": 7.7}}, "structure": {"cell": {"a": 2.944, "b": 20.538, "c": 2.99}, "sites": [["Mn", "2a", 0, 0, 0], ["Mn", "4i", 0, 0.3827, 0], ["Mn", "4j", 0, 0.1957, 0.5], ["B", "4i", 0, 0.2751, 0], ["B", "4j", 0, 0.0889, 0.5], ["B", "4j", 0, 0.4582, 0.5]], "relaxed_in": "r²SCAN", "starting_structure": "a calculated one, made by putting other elements into a structure from the Materials Project or the Crystallography Open Database and relaxing it with the learned potential PET-OMat"}, "ground_state": {"method": "r²SCAN", "program": "our DFT code", "energy_above_hull_meV_per_atom": 17, "magnetic_order": "ferromagnetic"}, "run_times": {"this_property": ["Our DFT code, r²SCAN single point with Bader charges (11 atoms, 1,040 k-points, spin-polarised): 40 s on 16 vCPUs (AMD EPYC)."]}}